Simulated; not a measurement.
{"formula": "SrAu4Si", "space_group": "Cmcm", "property": "Bader charges", "method": {"name": "r²SCAN, with Bader's analysis of the density", "program": "our DFT code", "known_error": "In our tests on over 100 crystals, our DFT code's and VASP's mean charges of an element differed by 0.01 e in the median, and by about 0.3 e at most, in perchlorates, where our DFT code's match a calculation with all the electrons."}, "notes": ["Sites are numbered by element in the order of the structure's list, and are given only where an element's atoms differ by 0.05 e or more.", "A Bader charge is not an oxidation state: in a salt it's usually smaller, and in an alloy it also counts how the atoms share the space.", "Our own script averages the atoms' charges, and gives any maximum of the density on a bond between two like atoms of a non-metal or metalloid to those atoms.", "Electrons between the atoms, as in an electride, count as an atom's unless the density has a maximum there.", "The values leave out spin–orbit coupling."], "structure": {"cell": {"a": 4.508, "b": 20.169, "c": 5.689}, "sites": [["Sr", "4c", 0, 0.3787, 0.25], ["Au", "4a", 0, 0, 0], ["Au", "4c", 0, 0.5549, 0.25], ["Au", "8f", 0, 0.2078, 0.5027], ["Si", "4c", 0, 0.1086, 0.25]], "relaxed_in": "r²SCAN", "starting_structure": "a calculated one from the Alexandria database"}, "values": {"mean_charges_e": {"Sr": 1.49, "Au": -0.58, "Si": 0.84}, "charges_of_unlike_sites_e": {"Au1": -0.49, "Au2": -0.7, "Au3": -0.57}, "mean_basin_volumes_Å3": {"Sr": 18.1, "Au": 24.4, "Si": 13.5}}, "ground_state": {"method": "r²SCAN", "program": "our DFT code", "energy_above_hull_meV_per_atom": 61, "magnetic_order": "none"}, "run_times": {"this_property": ["Our DFT code, r²SCAN single point with Bader charges (12 atoms, 336 k-points): 49 s on 4 vCPUs (AMD EPYC)."]}}